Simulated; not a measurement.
{"formula": "Ni3PtSi4", "space_group": "Pmm2", "property": "plasma frequency and Fermi velocity", "method": {"name": "r²SCAN", "program": "The DFT code and BoltzTraP2 26.3.1", "known_error": "In our tests on 28 metals, its plasma frequencies missed the measured ones by 13% in the median and were mostly too high, most of all in the magnets Fe and FeSn, at 1.7 and 2.6 times the measured."}, "notes": ["BoltzTraP2 interpolated the bands from 350 irreducible k-points. The sums over the Fermi surface are at 300 K, without spin–orbit coupling. The plasma frequency is Drude's, unscreened. All electrons are taken to have one mean free path λ, which isn't calculated. Correlations that make electrons heavier are left out."], "caution": "The crystal's structure or ground state is in some doubt; see the notes after the results.", "structure": {"cell": {"a": 3.322, "b": 6.149, "c": 4.771}, "sites": [["Ni", "1a", 0, 0, 0], ["Ni", "2h", 0.5, 0.2373, 0.3245], ["Pt", "1b", 0, 0.5, 0.9993], ["Si", "1a", 0, 0, 0.5008], ["Si", "1b", 0, 0.5, 0.4958], ["Si", "2h", 0.5, 0.2327, 0.8119]], "relaxed_in": "r²SCAN", "starting_structure": "a calculated one from the Open Quantum Materials Database"}, "values": {"plasma_frequency_eV": 4.55, "rms_fermi_velocity_1e5_m_per_s": 6.23, "resistivity_times_mean_free_path_1e-16_ohm_m2": 16.2, "lowest_plasma_frequency_eV": 3.99, "highest_plasma_frequency_eV": 5.14, "resistivity_times_mean_free_path_along_best_axis_1e-16_ohm_m2": 12.1, "resistivity_times_mean_free_path_along_worst_axis_1e-16_ohm_m2": 21.0}, "ground_state": {"method": "r²SCAN", "program": "dft", "energy_above_hull_meV_per_atom": 104, "magnetic_order": "none"}, "notes_on_the_results": {"notes": ["The plasma frequency is 5.14 eV along c, 4.45 along a and 3.99 along b, with a root mean square of 4.55.", "The resistivity times λ is 12.1 × 10⁻¹⁶ Ω m² along c, 18.2 along a and 21.0 along b, with a harmonic mean of 16.2.", "The remaining notes are on the crystal's structure and ground state.", "Another structure of this formula, one built by analogy with a form of Ni₃PtGe₄, in space group Pm, lies 96 meV per atom below the crystal."]}, "run_times": {"this_property": ["r²SCAN single point with band energies (8 atoms, 450 k-points, bands at 132 k-points): 21 s on 4 vCPUs (AMD EPYC).", "r²SCAN single point with band energies, 2 runs (8 atoms, 450 k-points): 9 s (bands at 350 k-points) and 13 s (bands at 320 k-points) on 16 vCPUs (AMD EPYC).", "BoltzTraP2, band interpolation and Boltzmann transport, 2 runs (8 atoms, 4 bands): 9 s (132 irreducible k-points) and 9 s (350 irreducible k-points) on 4 vCPUs (AMD EPYC).", "Together these used 8.5 vCPU-minutes."]}}